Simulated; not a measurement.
{"formula": "Sr5Pd2Zn5", "space_group": "C2/m", "property": "Bader charges", "method": {"name": "r²SCAN, with Bader's analysis of the density", "program": "our DFT code", "known_error": "In our tests on over 100 crystals, our DFT code's and VASP's mean charges of an element differed by 0.01 e in the median, and by about 0.3 e at most, in perchlorates, where our DFT code's match a calculation with all the electrons."}, "notes": ["Sites are numbered by element in the order of the structure's list, and are given only where an element's atoms differ by 0.05 e or more.", "A Bader charge is not an oxidation state: in a salt it's usually smaller, and in an alloy it also counts how the atoms share the space.", "Our own script averages the atoms' charges, and gives any maximum of the density on a bond between two like atoms of a non-metal or metalloid to those atoms.", "Electrons between the atoms, as in an electride, count as an atom's unless the density has a maximum there."], "structure": {"cell": {"a": 16.315, "b": 4.339, "c": 12.001, "beta": 129.04}, "sites": [["Sr", "2a", 0, 0, 0], ["Sr", "4i", 0.3009, 0, 0.4137], ["Sr", "4i", 0.3785, 0, 0.1791], ["Pd", "4i", 0.3911, 0, 0.7376], ["Zn", "2c", 0, 0, 0.5], ["Zn", "4i", 0.0651, 0, 0.3307], ["Zn", "4i", 0.295, 0, 0.8433]], "relaxed_in": "r²SCAN", "starting_structure": "a calculated one from the Alexandria database"}, "values": {"mean_charges_e": {"Sr": 1.3, "Pd": -1.28, "Zn": -0.78}, "charges_of_unlike_sites_e": {"Sr1": 1.35, "Sr2": 1.3, "Sr3": 1.27, "Zn1": -0.91, "Zn2": -0.48, "Zn3": -1.03}, "mean_basin_volumes_Å3": {"Sr": 21.9, "Pd": 30.1, "Zn": 32.0}}, "ground_state": {"method": "r²SCAN", "program": "our DFT code", "energy_above_hull_meV_per_atom": 39, "magnetic_order": "none"}, "run_times": {"this_property": ["Our DFT code, r²SCAN single point with Bader charges (12 atoms, 300 k-points): 22 s on 16 vCPUs (AMD EPYC)."]}}